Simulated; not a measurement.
{"formula": "La2MgPd3Sb4", "space_group": "P-4m2", "property": "Bader charges", "method": {"name": "r²SCAN, with Bader's analysis of the density", "program": "our DFT code", "known_error": "In our tests on over 100 crystals, our DFT code's and VASP's mean charges of an element differed by 0.01 e in the median, and by about 0.3 e at most, in perchlorates, where our DFT code's match a calculation with all the electrons."}, "notes": ["Sites are numbered by element in the order of the structure's list, and are given only where an element's atoms differ by 0.05 e or more.", "A Bader charge is not an oxidation state: in a salt it's usually smaller, and in an alloy it also counts how the atoms share the space.", "Our own script averages the atoms' charges, and gives any maximum of the density on a bond between two like atoms of a non-metal or metalloid to those atoms.", "Electrons between the atoms, as in an electride, count as an atom's unless the density has a maximum there.", "The values leave out spin–orbit coupling."], "values": {"mean_charges_e": {"La": 1.6, "Mg": 1.58, "Pd": -0.78, "Sb": -0.61}, "charges_of_unlike_sites_e": {"Sb1": -0.05, "Sb2": -0.05, "Sb3": -1.17}, "mean_basin_volumes_Å3": {"La": 24.1, "Mg": 6.5, "Pd": 22.5, "Sb": 28.7}}, "structure": {"cell": {"a": 4.537, "c": 11.514}, "sites": [["La", "2g", 0, 0.5, 0.2549], ["Mg", "1a", 0, 0, 0], ["Pd", "1b", 0.5, 0.5, 0], ["Pd", "2g", 0, 0.5, 0.6295], ["Sb", "1c", 0.5, 0.5, 0.5], ["Sb", "1d", 0, 0, 0.5], ["Sb", "2g", 0, 0.5, 0.8569]], "relaxed_in": "r²SCAN", "starting_structure": "a calculated one from the Alexandria database"}, "ground_state": {"method": "r²SCAN", "program": "our DFT code", "energy_above_hull_meV_per_atom": 75, "magnetic_order": "none"}, "run_times": {"this_property": ["Our DFT code, r²SCAN single point with Bader charges (10 atoms, 384 k-points): 35 s on 4 vCPUs (AMD EPYC)."]}}